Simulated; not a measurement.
{"formula": "TiH", "space_group": "P4_2/mmc", "property": "orbital make-up of the electronic states", "method": {"name": "r²SCAN, with Löwdin's projections of the states", "program": "our DFT code", "known_error": "In our tests on 61 crystals, our DFT code and VASP agreed within 0.05 eV on a centre and 1 point on a share nine times in ten, but another choice of orbitals often changes a share by 10 to 60% of itself, and typically moves a centre by 0.1 eV, or by 0.3 for an early metal's d and 0.7 for a metal's p."}, "notes": ["Our DFT code projects the states on free atoms' orbitals, made orthogonal by Löwdin's method, and our own script averages over energy, so counts and shares are approximate.", "A shell's centre is the mean energy of the middle 80% of its filled states, over all its element's atoms, and its marks are the means around their 10% and 90% points. Its count includes its share of the bonds, so a formally empty shell has one too.", "Energies are from the Fermi level, and states are counted down to −12 eV, or −17 for Ti 3d. A shell may have gaps between its marks, so its centre is a mean and needn't be a level. Weight in a distant band can pull a mark far out, and the centre too.", "Densities of states are of both spins, and are converged to about 5%, except beside narrow peaks and in dips. Those at the Fermi level are averaged over about 0.1 eV, so beside a steep edge they take in its tail.", "The rest of the states lies in shells that aren't named, such as most elements' outer s, or in no orbital, as between the atoms. Most metals' empty p shells aren't projected on, so their neighbours' counts and shares take in part of that weight."], "values": {"filled_shells": {"Ti 3d": {"electrons_per_atom": 3.0, "centre_eV": -1.72, "lower_mark_eV": -5.8, "upper_mark_eV": -0.3}, "H 1s": {"electrons_per_atom": 1.2, "centre_eV": -6.35, "lower_mark_eV": -8.0, "upper_mark_eV": -5.0}}, "states_at_the_fermi_level_per_eV_per_atom": 0.44, "mean_states_per_eV_per_atom_in_ranges_from_the_fermi_level": {"−1.5 to 0 eV": 0.6, "−0.3 to 0 eV": 0.46, "0 to 0.3 eV": 0.5, "0 to 1.5 eV": 0.68}, "shares_at_the_fermi_level_percent": {"Ti 3d": 94, "the rest": 5}, "states_at_the_fermi_level_per_eV_per_atom_of_its_element": {"Ti 3d": 0.82, "H 1s": 0.004}}, "structure": {"cell": {"a": 2.947, "c": 4.559}, "sites": [["Ti", "2c", 0, 0.5, 0], ["H", "2e", 0, 0, 0.25]], "relaxed_in": "r²SCAN", "starting_structure": "a calculated one from the Materials Project"}, "ground_state": {"method": "r²SCAN", "program": "our DFT code", "energy_above_hull_meV_per_atom": 0, "magnetic_order": "none"}, "notes_on_the_results": {"notes": ["Within 1.5 eV of the Fermi level the density of states, per eV and atom and averaged over about 0.1 eV, is highest (0.84) at −1.15 eV. It stays above half of that from −2.38 to −0.08 eV, which reaches beyond those 1.5 eV. Within 1.5 eV of the Fermi level it is lowest (0.41) at −0.05 eV."]}, "run_times": {"this_property": ["Our DFT code, r²SCAN single point with density of states (4 atoms, 1,152 k-points, 7,260-point k-mesh for the density of states): 13 s on 4 vCPUs (AMD EPYC)."]}}